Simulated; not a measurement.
{"property": "hyperfine couplings of a paramagnetic defect, as ESR and ENDOR would see them", "host": "monoclinic ZrO₂", "formula": "ZrO2", "defect": "Ge on a site of Zr next to N on a site of O", "symbol": "Ge_Zr–N_O", "charge": 0, "spin_S": "1/2", "lies_on": "site 2 of O's 2 kinds (3 Zr at a mean 2.09 Å in the crystal)", "method": "Every coupling is calculated by DFT, and not measured, in the plane-wave PAW program VASP 6.6.1 (a patched build), with the tensors as in Szász, Hornos, Marsman and Gali (Phys. Rev. B 88, 075202). Each is under its method's name: the screened hybrid HSE06; DD-PBE0, an unscreened hybrid with a share of 1/ε∞ = 0.206 of exact exchange (with ε∞ from r²SCAN in our DFT code); the meta-GGA r²SCAN; or the GGA PBEsol. With less exact exchange a trapped carrier tends to spread further. The cell has 144 sites, on r²SCAN's lattice from our DFT code, with the Γ point alone, a cutoff of 400 eV and the PAW files Ge_d_GW, N, O and Zr_sv_GW. The starting structure and the spin came from an earlier search over sites, shapes and spins, in r²SCAN and HSE06 in our DFT code. HSE06 relaxed it at that spin, aiming at forces under 0.05 eV/Å. Each method was then made self-consistent at that one structure and spin, from HSE06's orbitals. The contact term includes VASP's perturbative term for the core's polarisation at N and O, which VASP finds with a GGA's potential in every method. It leaves out the frozen core's polarisation at Ge and Zr. The calculation is scalar-relativistic, with no spin–orbit coupling, and so has no g shift and no orbital term. It has no vibrations either. Nuclear spins, moments and abundances are from EasySpin's table, after Stone (IAEA INDC(NDS)-0658 and 0650).", "lab_check": "For nuclei other than transition-metal guests' own, the method passed its check against 73 measured couplings of 45 centres: HSE06's median error in a coupling's size was 7%, with 65 within 30%. DD-PBE0's was 7%, r²SCAN's 10% and PBEsol's 19%. HSE06's median error in 16 measured quadrupole couplings' sizes was 8%, and 58 of 71 centres had the point group of their source's model. Signs weren't checked, and many of the measured values were read from abstracts or from others' tables. Another 8 measured centres have no finished calculation.", "known_error": "In tests in HSE06 on a few centres, the largest coupling of the atom with the most spin changed by up to 7% in a cell twice as large (5 centres, in SiC, AlN, Si₃N₄ and HfO₂), by up to 3% with a higher cutoff and finer grids (9 centres), and by under 1% when relaxed further (10). In the first two of those tests, weaker couplings changed by up to 11% and 6%. All of those were at the Γ point. For five more centres in smaller cells of InGaZnO₄, In₂O₃ and ZnO, three of them at a mean-value point, the higher cutoff and finer grids changed none by over 4%. In narrower gaps the spin reaches further, and the errors are larger: for Se⁺ in Si, in PBEsol, 512 sites on a mesh changed the nearest Si's coupling by about 20%, and a weaker one by over a factor of two. Each PAW file was tested on a few small radicals or free ions, against all-electron X2C in PySCF in the same functional, with the coupling's operator by our own code. Each isotope below has VASP's error in a for the worst test with s-like spin, and for the worst with pure p or d spin, whose a comes from polarisation alone, where there was such a test. Those errors are percentages of the all-electron HSE06 value, and a positive one lies on the side away from zero. With p or d spin, much of r²SCAN's and PBEsol's difference from HSE06 in a is this error in the core's treatment, so b and the atoms' spins compare the functionals more fairly. The field gradients weren't tested in that way. Quadrupole couplings of B, Zn, Ga, Ge and In may be somewhat off. Searching 61 defects again, with three times the random moves, found a lower state at 7 of their 183 stable charges (4%).", "definitions": "Couplings are for H = S·A·I, with the state's whole spin S, and include the sign of the isotope's magnetic moment. The isotropic part a is the contact term. The axial part b is half of the dipolar principal value of largest size, so an axial tensor has a + 2b along its axis and a − b across it. At g = 2, 28.0 MHz splits a line by 1 mT. Vzz is the electric field gradient's principal value of largest size, and η is |Vxx − Vyy|/|Vzz|. In the methods other than HSE06, b and Vzz are from the principal values whose axes lie nearest to HSE06's. An atom's spin is the net spin, in electrons, of all the space that is nearer to it than to any other atom, so a vacancy's is shared among its neighbours. The parts by angular momentum are those within its PAW sphere, which misses much of a diffuse orbital and can take in some of a neighbour's. Places are in Å from the defect's middle. They and the axes are in the Cartesian frame of the primitive cell below. A small v is a vacancy.", "notes": ["In the search this charge was never the lowest, at any Fermi level in the gap, so it would be seen only out of equilibrium, as after light or irradiation.", "A small a of Zr is rough, and wasn't used in finding the point group. The couplings were calculated with VASP's fine grid doubled. "], "structure_in_HSE06": {"in_words": "One N lies on a 3-fold site of O, with 1 Ge at 1.93 Å, 2 Zr at 2.25 to 2.28 Å and 6 O at 2.68 to 2.90 Å. One Ge lies on a 7-fold site of Zr, with 5 O at 1.86 to 2.07 Å and 1 N at 1.93 Å. Those two atoms are 1.93 Å apart.", "atoms_as_element_x_y_z_spin": ["N -0.47 -0.71 0.45 0.90", "Ge 0.47 0.71 -0.45 -0.01", "O -1.08 1.74 -0.60 0.02", "O -0.17 0.00 -2.16 0.01", "O 1.24 1.79 1.00 0.00", "O 1.99 -0.43 -1.07 0.01", "O 1.59 2.11 -1.48 0.00", "Zr 0.19 -1.56 2.43 -0.01", "Zr -2.32 -2.01 0.17 0.00", "O 1.91 -0.71 1.68 0.01", "O -1.55 -2.69 2.03 0.00", "O -1.07 -0.10 3.13 0.03", "O -1.11 -3.47 -0.57 0.02"]}, "spin_on_all_atoms_by_element": {"HSE06": {"Ge": -0.01, "N": 0.9, "O": 0.12, "Zr": -0.01}, "DD-PBE0": {"Ge": -0.01, "N": 0.89, "O": 0.13, "Zr": -0.01}, "r²SCAN": {"Ge": -0.01, "N": 0.89, "O": 0.14, "Zr": -0.02}, "PBEsol": {"Ge": -0.01, "N": 0.83, "O": 0.19, "Zr": -0.01}}, "isotopes": {"¹⁴N": {"I": "1", "γ/2π_MHz/T": 3.078, "Q_barn": 0.02044, "natural_abundance_percent": 99.632, "tests_on_radicals": {"with s-like spin": {"all_electron_a_in_HSE06_MHz": 127, "VASP's_error_percent": {"HSE06": 2, "r²SCAN": 13, "PBEsol": 5}}, "with pure p spin": {"all_electron_a_in_HSE06_MHz": 26.2, "VASP's_error_percent": {"HSE06": 6, "r²SCAN": 67, "PBEsol": 22}}, "VASP's_error_in_b_in_HSE06_percent": 3}}, "⁷³Ge": {"I": "9/2", "γ/2π_MHz/T": -1.49, "Q_barn": -0.19, "natural_abundance_percent": 7.73, "tests_on_radicals": {"with s-like spin": {"all_electron_a_in_HSE06_MHz": -209, "VASP's_error_percent": {"HSE06": -3, "r²SCAN": -4, "PBEsol": 0}}, "with pure p spin": {"all_electron_a_in_HSE06_MHz": -60.2, "VASP's_error_percent": {"HSE06": -12, "r²SCAN": -18, "PBEsol": 1}}, "VASP's_error_in_b_in_HSE06_percent": -1}}, "¹⁷O": {"I": "5/2", "γ/2π_MHz/T": -5.774, "Q_barn": -0.0256, "natural_abundance_percent": 0.038, "tests_on_radicals": {"with s-like spin": {"all_electron_a_in_HSE06_MHz": -275, "VASP's_error_percent": {"HSE06": 3, "r²SCAN": 15, "PBEsol": 6}}, "with pure p spin": {"all_electron_a_in_HSE06_MHz": -58.8, "VASP's_error_percent": {"HSE06": 5, "r²SCAN": 69, "PBEsol": 19}}, "VASP's_error_in_b_in_HSE06_percent": 2}}, "⁹¹Zr": {"I": "5/2", "γ/2π_MHz/T": -3.975, "Q_barn": -0.176, "natural_abundance_percent": 11.22, "tests_on_radicals": {"with pure d spin": {"all_electron_a_in_HSE06_MHz": 241, "VASP's_error_percent": {"HSE06": 16, "r²SCAN": 58}}, "with s-like spin": {"all_electron_a_in_HSE06_MHz": -255, "VASP's_error_percent": {"HSE06": -12, "r²SCAN": -9, "PBEsol": -10}}, "VASP's_error_in_b_in_HSE06_percent": 0}}}, "about_the_shells": "No symmetry was imposed on the runs. The approximate point group has those of the crystal's operations that keep the nearby atoms within 0.07 Å (0.2 Å in a flexible network, if its bonds match), and the main spins and their couplings within 15%, in HSE06 or on a mesh if one was run. Spins and tensors are averaged over it, since the supercell and its k-point often have less symmetry than the defect. Where they split like nuclei by more than that, the group found is too low. A shell is the nuclei of one element that lie about as far from the defect's middle and whose principal values match within about 5% of the largest, by symmetry or by chance. Its values are their mean, and its place, neighbours and axis are those of one of them. Only the defect's own atoms, those with the most spin and the most strongly coupled are given, and none that lies nearly as close to the defect's image in the next cell. The values are for one frozen structure, whose spin can be gathered on fewer atoms than ESR finds. A real centre that hops or tunnels between like distortions shows their average, and one on another of the host's sites may differ.", "approximate_point_group": "C1", "shells": [{"nucleus": "¹⁴N", "count": 1, "role": "the defect's own and the one with the most spin in HSE06", "place_Å": "-0.47 -0.71 0.45", "neighbours": "1 Ge at 1.93 Å and 2 Zr at 2.25 to 2.28 Å", "spin_on_each_atom": {"HSE06": 0.901, "DD-PBE0": 0.893, "r²SCAN": 0.885, "PBEsol": 0.827}, "spin_in_its_sphere_in_HSE06": {"s": 0.02, "p": 0.552}, "isotropic_a_MHz": {"HSE06": 24.9, "DD-PBE0": 23.5, "r²SCAN": 51.1, "PBEsol": 19.2}, "core's_part_of_a_in_HSE06_MHz": -39.9, "axial_b_MHz": {"HSE06": 38.9, "DD-PBE0": 38.8, "r²SCAN": 38.9, "PBEsol": 35.6}, "principal_values_in_HSE06_MHz": [103, -14.2, -13.9], "axis_of_b_in_HSE06": "-0.57 0.66 0.49", "quadrupole_coupling_eQVzz/h_MHz": {"HSE06": 5.28, "DD-PBE0": 5.27, "r²SCAN": 5.2, "PBEsol": 4.91}, "η_in_HSE06": 0.86}, {"nucleus": "⁷³Ge", "count": 1, "role": "the defect's own", "place_Å": "0.47 0.71 -0.45", "from_the_nearest_atom_with_the_most_spin_Å": 1.93, "neighbours": "5 O at 1.86 to 2.07 Å and 1 N at 1.93 Å", "spin_on_each_atom": {"HSE06": -0.006, "DD-PBE0": -0.006, "r²SCAN": -0.008, "PBEsol": -0.005}, "spin_in_its_sphere_in_HSE06": {"s": -0.007, "p": -0.009, "d": 0.002}, "isotropic_a_MHz": {"HSE06": 24.2, "DD-PBE0": 23.4, "r²SCAN": 22.7, "PBEsol": 23.0}, "axial_b_MHz": {"HSE06": 0.49, "DD-PBE0": 0.46, "r²SCAN": 0.55, "PBEsol": 0.36}, "principal_values_in_HSE06_MHz": [25.2, 23.9, 23.5], "axis_of_b_in_HSE06": "0.26 0.74 -0.63", "quadrupole_coupling_eQVzz/h_MHz": {"HSE06": 15.3, "DD-PBE0": 15.1, "r²SCAN": 15.1, "PBEsol": 14.5}, "η_in_HSE06": 0.8}, {"nucleus": "¹⁷O", "count": 1, "place_Å": "-1.07 -0.10 3.13", "from_the_nearest_atom_with_the_most_spin_Å": 2.81, "neighbours": "3 Zr at 2.05 to 2.17 Å", "spin_on_each_atom": {"HSE06": 0.03, "DD-PBE0": 0.032, "r²SCAN": 0.035, "PBEsol": 0.043}, "spin_in_its_sphere_in_HSE06": {"s": 0.001, "p": 0.025}, "isotropic_a_MHz": {"HSE06": -10.6, "DD-PBE0": -10.3, "r²SCAN": -12.6, "PBEsol": -9.34}, "core's_part_of_a_in_HSE06_MHz": 4.15, "axial_b_MHz": {"HSE06": -5.16, "DD-PBE0": -5.35, "r²SCAN": -5.94, "PBEsol": -6.89}, "principal_values_in_HSE06_MHz": [-20.9, -5.55, -5.29], "axis_of_b_in_HSE06": "-0.17 -0.12 0.98", "quadrupole_coupling_eQVzz/h_MHz": {"HSE06": 0.78, "DD-PBE0": 0.74, "r²SCAN": 0.65, "PBEsol": 0.66}, "η_in_HSE06": 0.8}, {"nucleus": "⁹¹Zr", "count": 1, "place_Å": "-2.32 -2.01 0.17", "from_the_nearest_atom_with_the_most_spin_Å": 2.28, "neighbours": "6 O at 2.03 to 2.27 Å and 1 N at 2.28 Å", "spin_on_each_atom": {"HSE06": -0.004, "DD-PBE0": -0.004, "r²SCAN": -0.006, "PBEsol": -0.002}, "spin_in_its_sphere_in_HSE06": {"s": -0.003, "d": -0.005}, "isotropic_a_MHz": {"HSE06": 14.2, "DD-PBE0": 13.6, "r²SCAN": 15.0, "PBEsol": 12.3}, "axial_b_MHz": {"HSE06": 0.87, "DD-PBE0": 0.85, "r²SCAN": 0.92, "PBEsol": 0.71}, "principal_values_in_HSE06_MHz": [15.9, 14.1, 12.6], "quadrupole_coupling_eQVzz/h_MHz": {"HSE06": 26.5, "DD-PBE0": 26.5, "r²SCAN": 26.4, "PBEsol": 25.7}, "η_in_HSE06": 0.42}, {"nucleus": "⁹¹Zr", "count": 1, "place_Å": "0.19 -1.56 2.43", "from_the_nearest_atom_with_the_most_spin_Å": 2.25, "neighbours": "6 O at 2.05 to 2.31 Å and 1 N at 2.25 Å", "spin_on_each_atom": {"HSE06": -0.009, "DD-PBE0": -0.009, "r²SCAN": -0.011, "PBEsol": -0.009}, "spin_in_its_sphere_in_HSE06": {"s": -0.003, "p": -0.001, "d": -0.009}, "isotropic_a_MHz": {"HSE06": 14.1, "DD-PBE0": 13.3, "r²SCAN": 14.5, "PBEsol": 12.1}, "axial_b_MHz": {"HSE06": 0.74, "DD-PBE0": 0.71, "r²SCAN": 0.76, "PBEsol": 0.6}, "principal_values_in_HSE06_MHz": [15.6, 13.7, 13.0], "axis_of_b_in_HSE06": "0.35 -0.50 0.79", "quadrupole_coupling_eQVzz/h_MHz": {"HSE06": -28.3, "DD-PBE0": -28.2, "r²SCAN": -27.8, "PBEsol": -27.5}, "η_in_HSE06": 0.77}, {"nucleus": "¹⁷O", "count": 1, "place_Å": "-1.08 1.74 -0.60", "from_the_nearest_atom_with_the_most_spin_Å": 2.73, "neighbours": "1 Ge at 1.86 Å and 2 Zr at 2.07 to 2.18 Å", "spin_on_each_atom": {"HSE06": 0.016, "DD-PBE0": 0.016, "r²SCAN": 0.018, "PBEsol": 0.024}, "spin_in_its_sphere_in_HSE06": {"s": 0.001, "p": 0.013}, "isotropic_a_MHz": {"HSE06": -5.75, "DD-PBE0": -5.65, "r²SCAN": -6.49, "PBEsol": -4.86}, "core's_part_of_a_in_HSE06_MHz": 2.07, "axial_b_MHz": {"HSE06": -3.05, "DD-PBE0": -3.17, "r²SCAN": -3.54, "PBEsol": -4.26}, "principal_values_in_HSE06_MHz": [-11.9, -2.89, -2.52], "axis_of_b_in_HSE06": "-0.02 0.82 -0.57", "quadrupole_coupling_eQVzz/h_MHz": {"HSE06": -4.03, "DD-PBE0": -3.98, "r²SCAN": -3.79, "PBEsol": -3.66}, "η_in_HSE06": 0.28}, {"nucleus": "¹⁷O", "count": 1, "place_Å": "-1.11 -3.47 -0.57", "from_the_nearest_atom_with_the_most_spin_Å": 3.01, "neighbours": "3 Zr at 2.03 to 2.17 Å", "spin_on_each_atom": {"HSE06": 0.018, "DD-PBE0": 0.019, "r²SCAN": 0.021, "PBEsol": 0.026}, "spin_in_its_sphere_in_HSE06": {"s": 0.001, "p": 0.015}, "isotropic_a_MHz": {"HSE06": -4.34, "DD-PBE0": -4.19, "r²SCAN": -5.55, "PBEsol": -3.51}, "core's_part_of_a_in_HSE06_MHz": 2.4, "axial_b_MHz": {"HSE06": -3.05, "DD-PBE0": -3.16, "r²SCAN": -3.51, "PBEsol": -3.99}, "principal_values_in_HSE06_MHz": [-10.4, -1.42, -1.17], "axis_of_b_in_HSE06": "0.53 0.85 0.02", "quadrupole_coupling_eQVzz/h_MHz": {"HSE06": -0.68, "DD-PBE0": -0.67, "r²SCAN": -0.66, "PBEsol": -0.69}, "η_in_HSE06": 0.6}, {"nucleus": "¹⁷O", "count": 1, "place_Å": "1.99 -0.43 -1.07", "from_the_nearest_atom_with_the_most_spin_Å": 2.9, "neighbours": "1 Ge at 2.00 Å and 3 Zr at 2.18 to 2.34 Å", "spin_on_each_atom": {"HSE06": 0.014, "DD-PBE0": 0.014, "r²SCAN": 0.015, "PBEsol": 0.018}, "spin_in_its_sphere_in_HSE06": {"p": 0.011}, "isotropic_a_MHz": {"HSE06": -3.27, "DD-PBE0": -3.11, "r²SCAN": -3.78, "PBEsol": -2.1}, "core's_part_of_a_in_HSE06_MHz": 1.82, "axial_b_MHz": {"HSE06": -2.74, "DD-PBE0": -2.8, "r²SCAN": -3.08, "PBEsol": -3.18}, "principal_values_in_HSE06_MHz": [-8.74, -0.78, -0.28], "axis_of_b_in_HSE06": "0.85 0.26 -0.45", "quadrupole_coupling_eQVzz/h_MHz": {"HSE06": -3.42, "DD-PBE0": -3.41, "r²SCAN": -3.41, "PBEsol": -3.21}, "η_in_HSE06": 0.23}], "agreement_between_methods": {"about": "Each is against HSE06. The overlap is 1 − Σ|s − s′|/Σ(|s| + |s′|) over all atoms, and is 1 where their spins are the same. The counts and the mean are over the shells above that have a principal value of 5 MHz or more in HSE06, and the mean is of the changes' sizes, in the principal value whose axis lies nearest to that of HSE06's largest. DD-PBE0 has nearly HSE06's share of exact exchange in this host, so their agreement is little test.", "DD-PBE0": {"overlap_of_the_atoms'_spins": 0.99, "shells_with_the_same_sign_of_a": "8 of 8", "same_strongest_shell": true, "mean_change_in_the_largest_principal_value_percent": 2}, "r²SCAN": {"overlap_of_the_atoms'_spins": 0.98, "shells_with_the_same_sign_of_a": "8 of 8", "same_strongest_shell": true, "mean_change_in_the_largest_principal_value_percent": 13}, "PBEsol": {"overlap_of_the_atoms'_spins": 0.93, "shells_with_the_same_sign_of_a": "8 of 8", "same_strongest_shell": true, "mean_change_in_the_largest_principal_value_percent": 10}}, "host_crystal": {"space_group": "P2_1/c", "primitive_cell_Å": ["5.1534 0.0000 -0.0098", "0.0000 5.2249 0.0000", "-0.8617 0.0000 5.2606"], "supercell_matrix": [[-1, -2, -1], [1, -2, 1], [-2, 1, 1]], "nearest_image_Å": 12.5}, "run_times": ["a rough start in PBEsol or PBEsol+U, an HSE06 relaxation, and the couplings in HSE06 and then in the three other methods, in VASP (144 atoms): 11,510 s on 16 vCPUs (AMD EPYC)."]}